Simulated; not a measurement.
{"formula": "CaCr2O4", "space_group": "Cmcm", "property": "refractive index and optical absorption", "method": {"name": "r²SCAN+U by independent particles, moved to HSE06's gap, without excitons, local fields, phonons or spin–orbit coupling", "program": "dft", "known_error": "We have no test on magnets, and in our tests on 54 other crystals with direct gaps over 1.2 eV, it missed the refractive index measured below the gap by 3% on average."}, "notes": ["In a magnet one shift for all transitions is crude, and those within an ion's own shell, which colour many such crystals, are missing.", "The onsets share the error of HSE06's gap. In our tests on 44 magnetic insulators of 3d metals, HSE06 missed the measured gap, mostly an edge of absorption, by 0.7 eV on average, and was usually too wide.", "The remaining notes are on the crystal's structure and ground state.", "In our tests on oxides, the gap in r²SCAN with a U missed measured ones by 0.5 eV on average, and was about as often too wide as too narrow.", "r²SCAN+U can choose the wrong magnetic order, or give one to a crystal that really has none."], "values": {"refractive_index_at_long_wavelengths": 2.11, "electronic_permittivity": 4.46, "refractive_index_at_589_nm": 2.16, "refractive_index_at_589_nm_by_polarisation": {"along a": 2.18, "along b": 2.15, "along c": 2.16}, "birefringence_at_long_wavelengths": 0.027, "birefringence_at_589_nm": 0.031, "abbe_number": 30, "onset_of_direct_absorption_at_1_per_μm_eV": 4.38, "onset_above_band_gap_eV": 0.11, "onset_of_direct_absorption_at_10_per_μm_eV": 4.73, "direct_absorption_at_589_nm_per_μm": 0, "efficiency_of_an_ideal_solar_cell_0.5_μm_thick_by_direct_absorption_percent": 0.0}, "structure": {"cell": {"a": 3, "b": 9.673, "c": 9.951}, "sites": [["Ca", "4c", 0, 0.1125, 0.25], ["Cr", "8f", 0, 0.3662, 0.0684], ["O", "4a", 0, 0, 0], ["O", "4c", 0, 0.4402, 0.25], ["O", "8f", 0, 0.264, 0.6061]], "relaxed_in": "r²SCAN+U (U = 1 eV on Cr)", "starting_structure": "a calculated one from the Alexandria database"}, "ground_state": {"method": "r²SCAN+U", "program": "dft", "energy_above_hull_meV_per_atom": 53, "magnetic_order": "antiferromagnetic"}, "notes_on_the_results": {"notes": ["Every transition is moved up by 1.49 eV, which makes the least direct gap 4.30 eV, as in HSE06. The band gap in HSE06 is 4.27 eV, and without phonons nothing is absorbed between the two.", "The transition across r²SCAN+U's least direct gap is forbidden or nearly so: its Kane energy 2|p|²/m is under 0.01 eV. The first transition at that point whose mean Kane energy is 1 eV or more lies 2.02 eV higher.", "Some polarisation reaches 1 per μm at 4.36 eV, and at 4.55 eV all of them do, a spread of 0.19 eV. By axis, it is first reached at 4.36 eV along a, 4.41 eV along b and 4.55 eV along c.", "Up to 11 eV, the mean ε₂, smoothed by 0.1 eV, has peaks of 1.6 at 4.9 eV and 6.8 at 7.6 eV.", "The remaining notes are on the crystal's structure and ground state.", "The crystal lies 53 meV per atom above another structure of this formula, a measured one (COD 2002210) in space group Pnma."]}, "run_times": {"this_property": ["HSE06 single point with band energies (28 atoms, 32 k-points, bands at 3 k-points, spin-polarised): 63 s on 16 vCPUs (AMD EPYC).", "r²SCAN+U single point with independent-particle optics (28 atoms, 144 k-points, 72-point k-mesh for the optics, 254 bands, k·p interpolation between the k-points, spin-polarised): 99 s on 16 vCPUs (AMD EPYC).", "r²SCAN+U single point with independent-particle optics (28 atoms, 144 k-points, 1 k-point for the optics, 100 empty bands, spin-polarised): 41 s on 16 vCPUs (AMD EPYC).", "Together these used 54 vCPU-minutes."]}}